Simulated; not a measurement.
{"formula": "Ca3Mg", "space_group": "P4/mmm", "property": "Bader charges", "method": {"name": "r²SCAN, with Bader's analysis of the density", "program": "our DFT code", "known_error": "In our tests on over 100 crystals, our DFT code's and VASP's mean charges of an element differed by 0.01 e in the median, and by about 0.3 e at most, in perchlorates, where our DFT code's match a calculation with all the electrons."}, "notes": ["Sites are numbered by element in the order of the structure's list, and are given only where an element's atoms differ by 0.05 e or more.", "A Bader charge is not an oxidation state: in a salt it's usually smaller, and in an alloy it also counts how the atoms share the space.", "Our own script averages the atoms' charges, and gives any maximum of the density on a bond between two like atoms of a non-metal or metalloid to those atoms.", "Electrons between the atoms, as in an electride, count as an atom's unless the density has a maximum there."], "values": {"mean_charges_e": {"Ca": 0.66, "Mg": -1.99}, "charges_of_unlike_sites_e": {"Ca1": -0.1, "Ca2": 1.05}, "mean_basin_volumes_Å3": {"Ca": 30.2, "Mg": 59.0}}, "structure": {"cell": {"a": 3.967, "c": 9.502}, "sites": [["Ca", "1a", 0, 0, 0], ["Ca", "2h", 0.5, 0.5, 0.2913], ["Mg", "1b", 0, 0, 0.5]], "relaxed_in": "r²SCAN", "starting_structure": "a calculated one from the Alexandria database"}, "ground_state": {"method": "r²SCAN", "program": "our DFT code", "energy_above_hull_meV_per_atom": 15, "magnetic_order": "none"}, "run_times": {"this_property": ["Our DFT code, r²SCAN single point with Bader charges (4 atoms, 1,440 k-points): 17 s on 4 vCPUs (AMD EPYC)."]}}